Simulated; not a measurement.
{"formula": "C11H11CuNO7", "space_group": "P-1", "property": "magnetic ground state among collinear orders", "method": {"name": "r²SCAN+rVV10", "program": "dft", "known_error": "On insulators without a U in our tests, it told rightly whether a magnet has a net moment or is an antiferromagnet in 124 of 135, missed measured ordered moments by 0.4 μB on average, and gave an order to 9 of 22 that really have none. Its competing phases and elements may have used one too. Put on one zero, their energies agreed within 0.13 meV per atom in nine of ten, but about one magnetic run in fifty ended in another state."}, "notes": ["The moments are spins alone, and a site's is that within a sphere whose radius is about 0.4 of its atom's shortest bond.", "A label such as O2 counts that element's sites, in the structure's order.", "r²SCAN binds monovalent Cu in oxides too weakly against divalent Cu and the metal, by about 0.1 eV for each Cu atom in our test against measurement. So it makes Cu₂O unstable against CuO and Cu, though the real one is stable.", "Without a U, the gap in r²SCAN+rVV10 of a compound with moments on an open d shell can be several times too narrow."], "caution": "Some of these results are doubtful; see the notes after them.", "values": {"magnetic_order": "antiferromagnetic", "kind_of_order_is_decided_in_this_method": true, "net_moment_μB_per_formula_unit": 0.0, "site_moments_μB": {"N": [0.05, -0.05], "Cu": [0.7, -0.7], "O2": [0.05, -0.05], "O4": [0.05, -0.05]}, "list_of_orders": [{"order": "spins opposed in all of the Cu–Cu pairs at 5.21 Å, none at 6.69 Å, none at 6.80 Å and all at 8.43 Å", "energy_meV_per_magnetic_atom": -1.7}, {"order": "the ground state's order (spins opposed in all of the Cu–Cu pairs at 5.21 Å, all at 6.69 Å, all at 6.80 Å and none at 8.43 Å)", "energy_meV_per_magnetic_atom": -1.7}, {"order": "spins opposed in all of the Cu–Cu pairs at 5.21 Å, all at 6.69 Å, all at 6.80 Å and all at 8.43 Å", "energy_meV_per_magnetic_atom": -1.7}, {"order": "spins opposed in all of the Cu–Cu pairs at 5.21 Å, none at 6.69 Å, none at 6.80 Å and none at 8.43 Å", "energy_meV_per_magnetic_atom": -1.7}, {"order": "parallel spins", "energy_meV_per_magnetic_atom": 0}]}, "structure": {"cell": {"a": 6.795, "b": 7.5, "c": 13.049, "alpha": 105.55, "beta": 88.67, "gamma": 116.72}, "sites": [["N", "2i", 0.2126, 0.3354, 0.2078], ["H", "2i", 0.0596, 0.7079, 0.4999], ["H", "2i", 0.1732, 0.5648, 0.0962], ["H", "2i", 0.1944, 0.5067, 0.9004], ["H", "2i", 0.1671, 0.8811, 0.4401], ["H", "2i", 0.243, 0.2093, 0.7929], ["H", "2i", 0.2748, 0.4973, 0.6906], ["H", "2i", 0.2984, 0.7197, 0.6969], ["H", "2i", 0.2861, 0.9705, 0.8794], ["H", "2i", 0.3247, 0.2436, 0.5578], ["H", "2i", 0.3308, 0.8864, 0.0452], ["H", "2i", 0.4009, 0.192, 0.6518], ["Cu", "2i", 0.1588, 0.5515, 0.3206], ["C", "2i", 0.2126, 0.4048, 0.9406], ["C", "2i", 0.202, 0.4386, 0.0487], ["C", "2i", 0.2425, 0.2352, 0.8786], ["C", "2i", 0.2285, 0.3071, 0.1008], ["C", "2i", 0.1959, 0.2362, 0.3693], ["C", "2i", 0.267, 0.1038, 0.9265], ["C", "2i", 0.2661, 0.139, 0.0385], ["C", "2i", 0.2412, 0.2101, 0.2545], ["C", "2i", 0.3009, 0.014, 0.0912], ["C", "2i", 0.296, 0.0526, 0.2], ["C", "2i", 0.3452, 0.9241, 0.2564], ["O", "2i", 0.2141, 0.5943, 0.7193], ["O", "2i", 0.1334, 0.3749, 0.4095], ["O", "2i", 0.1758, 0.7636, 0.4544], ["O", "2i", 0.1816, 0.7452, 0.2453], ["O", "2i", 0.2127, 0.1223, 0.4182], ["O", "2i", 0.3796, 0.3012, 0.6338], ["O", "2i", 0.4651, 0.0073, 0.6993]], "relaxed_in": "r²SCAN+rVV10", "starting_structure": "a measured one from the Crystallography Open Database"}, "ground_state": {"method": "r²SCAN+rVV10", "program": "dft", "energy_above_hull_meV_per_atom": 163}, "notes_on_the_results": {"notes": ["By their coarse meshes of k-points, the list's energies can be several meV off.", "The crystal's relaxation moved far from the starting structure.", "Its volume ends 6% smaller than in the measured structure from which it began. The calculation leaves out thermal and zero-point expansion.", "Spins are opposed in all of the Cu–Cu pairs at 5.21 Å and in all at 6.69 Å. The spins form (−1 1 1) layers 2.2 to 2.9 Å apart, two up and two down.", "This is the lowest state found from 17 collinear starts. The list's distances and energies, per Cu, are from rougher runs with fewer k-points, on the structure relaxed from parallel spins. With the full k-points, and relaxed only where that promised a gain, this state lies 1.7 meV per Cu below parallel spins. Relaxing this order promised next to no gain, so its structure is the one to which the parallel start relaxed. The list leaves out further states, from −1.3 up."]}}